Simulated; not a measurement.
{"formula": "Zn4Te3Se", "space_group": "P-43m", "property": "point defect", "of": {"defect": "Co on Zn's site"}, "method": {"name": "r²SCAN+rVV10 supercell at one k-point, searched from several starting structures in PBEsol, corrected for its size, and set against HSE06's band edges", "program": "VASP 6.6.1, with our DFT code for the band edges and the permittivity, and pydefect 0.10.1 for the correction", "known_error": "Twenty-nine levels of Ti to Cu, nearly all in tetrahedral semiconductors, were 0.2 eV from measured ones on average, but both in gaps of over 3.5 eV were 0.8 too high; formation energies were 0.5 eV off for Schottky and Frenkel pairs, nearly all in halides, and a like calculation of neutral oxygen vacancies was 0.8 eV off."}, "notes": ["Charges from +3 to −3 were calculated, in a supercell of 48 atoms whose images lie 10.3 Å apart. There, at one mean-value k-point, away from Γ, VASP relaxed 35 defect structures with PBEsol, and then, with r²SCAN+rVV10, the best at each charge that the defect held. A relaxation stops, often at its first step in the second functional, once it is predicted to gain under 4 meV more in the first or 8 meV in the second, and that gain is counted. One that runs out of steps may have up to 50 meV left. The size correction (after Kumagai and Oba) uses a static permittivity of 10.2.", "Where Co has a partly filled d or f shell, its levels are less sure, since r²SCAN misplaces such a shell.", "The remaining notes are on the crystal's structure and ground state.", "The gap in r²SCAN+rVV10 is typically 20 to 30% too narrow, by our tests.", "With spin–orbit coupling a gap in r²SCAN+rVV10 is usually too narrow, so it needn't be nearer the real one than the gap without."], "caution": "Some of these results are doubtful; see the notes after them.", "values": {"host_band_gap_eV": 2.08, "stable_charges": [0, -1], "transition_levels": [{"charges": "0/-1", "above_valence_band_eV": 1.41, "below_conduction_band_eV": 0.68}], "formation_energy_with_fermi_level_at_valence_band_top_eV": {"+1": 0.92, "0": 0.4, "-1": 1.81}, "formation_energy_with_fermi_level_in_mid_gap_eV": 0.4, "growth_for_these_energies": {"favours_the_defect": "most", "chemical_potentials_from_elements_at_0_K_eV": {"Co": 0.0, "Zn": -0.78}, "in_equilibrium_with": ["the phases into which the crystal would decompose, in its place", "elemental Co", "solid ZnSe from the Materials Project", "solid CoTe₂ from the Materials Project"]}, "unpaired_electrons": {"0": 3, "-1": 2}, "capture_of_a_carrier": {"charge_before": -1, "captures": "hole", "zero_phonon_line_eV": 1.4, "relaxation_energy_eV": 0.15, "mean_phonon_energy_meV": 18, "huang_rhys_factor": 8.3, "classical_barrier_to_nonradiative_capture_eV": 2.63, "emission_peak_if_radiative_eV": 1.26, "emission_width_at_300_K_eV": 0.21}}, "structure": {"cell": {"a": 5.974}, "sites": [["Zn", "4e", 0.2406, 0.2406, 0.2406], ["Te", "3c", 0, 0.5, 0.5], ["Se", "1a", 0, 0, 0]], "relaxed_in": "r²SCAN+rVV10", "starting_structure": "an ordered model of a disordered alloy, made by putting other elements into a structure from the Materials Project or the Crystallography Open Database and relaxing it with the learned potential PET-OMat"}, "ground_state": {"method": "r²SCAN+rVV10", "program": "our DFT code", "energy_above_hull_meV_per_atom": 18, "magnetic_order": "none"}, "notes_on_the_results": {"notes": ["Aligned by the mean electrostatic potential, HSE06's valence-band top lies 0.27 eV below r²SCAN+rVV10's, and its conduction-band bottom 0.24 eV above r²SCAN+rVV10's, whose gap is 1.58 eV with the supercell's settings. These values leave out spin–orbit coupling, which narrows the ground state's gap by 0.24 eV. Unless it is said below, a deep level stays put while those edges move, so its depth changes by that edge's shift.", "At a charge of 0, with three unpaired electrons and 89% of the atoms' spin on one Co, it has 1 Se at 2.43 Å and 3 Te at 2.60 Å, where Zn had 1 Se at 2.49 Å and 3 Te at 2.62 Å. At a charge of −1, with two unpaired electrons and 96% of the atoms' spin on one Co, it has 1 Se at 2.40 Å and 3 Te at 2.59 Å, where Zn had 1 Se at 2.49 Å and 3 Te at 2.62 Å.", "These energies put the crystal 18 meV per atom above its competing phases of other formulas, which is within the functional's error, so it is taken as level with them, which narrows the chemical potentials' range or fixes them.", "At a charge of −1 the defect can capture a hole from the valence-band top, which frees 1.40 eV. The atoms then move, by 2.5 amu^½ Å in mass-weighted distance, and give 0.15 eV to phonons, so the emission peaks at 1.26 eV. Of that relaxation, 0.06 eV is the correction for the cell's size, mostly for the ions' polarisation beyond it. The motion and its forces are only those within the cell. By the forces that set off that motion, the phonons' mean energy is 18 meV, and so the Huang–Rhys factor is 8.3. That makes the band 0.12 eV wide at half its height in the cold, and 0.21 eV at 300 K. The two states' parabolas cross 2.6 eV up, which is the classical barrier to capture without light. Any error in HSE06's gap passes into these energies. Stiff modes rule the phonons' mean energy, so the Huang–Rhys factor is a lower bound. This isn't the light of a transition within Co's own d or f shells, which wasn't calculated. In our tests in GaN, this method's emission peaks were 0.15 to 0.9 eV too low.", "With the Fermi level at the valence-band top, the formation energy is 2.69 eV at a charge of +3, 1.71 eV at +2 and 8.39 eV at −3. By these runs those charges are never stable, and in a larger cell the defect may not keep them.", "With the Fermi level less than 0.28 eV below the conduction-band bottom its energy is below zero, so it would form until it had pushed the Fermi level back.", "At a charge of +1, where it isn't stable, the last carriers may be the band's own, which only so small a cell holds near the defect. Only the nearest neighbours are listed, so longer bonds may be left out."]}, "run_times": {"this_property": ["Our DFT code, r²SCAN single point, 2 runs (8 atoms): 5 s (54 k-points) and 8 s (256 k-points) on 4 vCPUs (AMD EPYC 9R45).", "Our DFT code, r²SCAN single point with band energies, 3 runs (8 atoms): from 6 s (5×5×5 k-mesh, bands at 4 k-points) to 14 s (54 k-points, bands at 19 k-points) on 4 vCPUs, summing to 33 s.", "Our DFT code, HSE06 single point with band energies (8 atoms, 54 k-points, bands at 1 k-point): 15 s on 16 vCPUs (AMD EPYC).", "Our DFT code, r²SCAN DFPT Γ-point phonons, permittivity and Born charges with their ground state (8 atoms, 5×5×5 k-mesh, 5×5×5 k-mesh for the density and further k-points of its own for the field's response): 30 s on 16 vCPUs (AMD EPYC).", "pydefect, finite-size charge corrections, 42 runs: 2 to 4 s each on 4 vCPUs, summing to 97 s.", "Its runs, timed or not, include those on the perfect crystal, and any on an element, but not those behind its hull of competing phases."]}}